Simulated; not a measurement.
{"formula": "CaRhAs", "space_group": "P2_13", "property": "electric field gradients and quadrupole couplings", "method": {"name": "r²SCAN", "program": "dft", "known_error": "In our tests on 74 crystals, 83 quadrupole couplings of various elements lay typically 10% from the measured ones, and within 25% four times in five, though small ones can be far off."}, "notes": ["The gradients are for atoms at rest. Vzz is the tensor's principal value of largest size. A coupling is the size of eQVzz/h, for the isotope's tabulated quadrupole moment Q (Stone, IAEA, INDC(NDS)-0833, 2021)."], "caution": "Some of these results are doubtful; see the notes after them.", "structure": {"cell": {"a": 6.363}, "sites": [["Ca", "4a", 0.112, 0.112, 0.112], ["Rh", "4a", 0.4204, 0.4204, 0.4204], ["As", "4a", 0.8212, 0.8212, 0.8212]], "relaxed_in": "r²SCAN", "starting_structure": "a calculated one from the Alexandria database"}, "values": {"sites": {"Ca": {"Vzz_1e21_V_per_m2": 1.06, "asymmetry": 0.0, "isotope": "43Ca", "quadrupole_coupling_size_MHz": 1.05, "highest_NQR_line_MHz": 0.224}, "Rh": {"Vzz_1e21_V_per_m2": 2.97, "asymmetry": 0.0}, "As": {"Vzz_1e21_V_per_m2": 5.56, "asymmetry": 0.0, "Vzz_axis": "along ⟨111⟩", "isotope": "75As", "quadrupole_coupling_size_MHz": 41.8, "highest_NQR_line_MHz": 20.9}}}, "ground_state": {"method": "r²SCAN", "program": "dft", "energy_above_hull_meV_per_atom": 53, "magnetic_order": "none"}, "notes_on_the_results": {"notes": ["Among the atoms of As, Vzz lies along 4 different directions.", "By Löwdin's projections, As's p orbital along the axis of Vzz holds 1.28 electrons, and the two across it 1.24 each on average. These counts move charge from anions to cations, so they compare only between sites with like neighbours, and to about 0.03 electron. In our tests an imbalance of under 0.2 electron followed the gradient poorly.", "At Ca and Rh, a coarser mesh of k-points may change the gradient by up to a quarter, or by 0.04 × 10²¹ V/m² where it is small.", "The remaining notes are on the crystal's structure and ground state.", "Another structure of this formula, one from Alexandria in space group P-62m, lies 40 meV per atom below the crystal."]}, "run_times": {"this_property": ["r²SCAN single point with electric field gradients, 2 runs (12 atoms): 35 s (432 k-points) and 47 s (686 k-points) on 4 vCPUs (Intel Xeon).", "r²SCAN single point (12 atoms, 432 k-points): 53 s on 4 vCPUs (Intel Xeon).", "Together these used 9.0 vCPU-minutes."]}}